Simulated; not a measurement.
{"material": "amorphous Si₃₁Te₆₉", "family": "selector and phase-change alloys", "design": {"base": "Te", "second": "Si", "second_percent": 31, "third": null, "third_percent": 0, "fourth": null, "fourth_percent": 0}, "nominal_atomic_percent": {"Si": 31.0, "Te": 69.0}, "method": "A learned potential (a NEP) cooled 6 melts of about 100 atoms (starting temperature 1200 K) at 0.7 K/ps, under 0.3 GPa, and another, PET-MAD, annealed them. r²SCAN+rVV10 then relaxed each glass's atoms and volume at 0 K. The melts were cooled under a load, which was chosen to bring six trial glasses near their measured densities. So fast a quench leaves more disorder than a real glass has, and the composition may really crystallise or unmix. VASP then calculated the cells in r²SCAN+rVV10 at one k-point, without spin. A cell counts as relaxed if no force is over 0.15 eV/Å. A learned potential proposes how the ions follow a strain or a field, and directions in which it slides are pinned. That can leave one cell's modulus a fifth too high. The moduli are Voigt's averages, an upper bound. Neighbours are counted within 0.4 Å of the sum of their covalent radii but not across four-membered rings, and their means are over the atoms. The mean bond length averages each kind of bond's median. The formation energy is from the elements' crystals and molecules, whose runs had their own cutoff and k-meshes, with no correction. The electrons' responses are plain r²SCAN's. The spectrum is of independent electrons on a finer mesh, with the empty bands raised by HSE06's shift. Tauc's line is fitted where α is 100,000 to 400,000 per cm. The index is at 1550 nm, from that spectrum alone. The index leaves out the defects' absorption, below the Tauc gap or under 0.25 eV in r²SCAN. A nearly gapless cell's index can be a fifth from the others'.", "check_against_measurements": {"summary": "Against measurements on chalcogenide films and glasses, this method's mean error, and its root-mean-square error in a change, were: density 3% low and 4% (32 cases, and 1 with no value); Young's modulus 14% low and 20% (32 cases); index 7% high and 11% (18 cases); dielectric constant κ 4% high and 24% (8 cases, and 2 with no value); Tauc gap 22% low and 29% (27 cases). Over amorphous materials of all sorts, they were 1% high and 2% for 50 bond lengths, and 1% high and 13% for 53 coordination numbers. Between like materials the Tauc gap did no better than predicting no change. There were too few cases to judge dielectric constant κ. No formation energy or thermal conductivity was compared.", "properties": {"density": {"bar": "met", "least_change_taken_as_resolved": "10%"}, "Young's modulus": {"bar": "missed, with an error in a change of 20%, against a bar of 13% and 44% for predicting no change", "least_change_taken_as_resolved": "22%"}, "refractive index": {"bar": "missed, with an error in a change of 11%, against a bar of 3.5% and 22% for predicting no change", "least_change_taken_as_resolved": "13%"}, "mean bond length": {"bar": "missed, with an error in a change of 2.7% among films, against a bar of 2% and 22% for predicting no change", "least_change_taken_as_resolved": "4%"}, "mean coordination number": {"bar": "missed, with an error in a change of 13% (15% among films), against a bar of 10% and 69% for predicting no change", "least_change_taken_as_resolved": "17%"}}, "failed": {"Tauc gap, between like materials": "an error in a change of 29%, against a bar of 9% and 24% for predicting no change"}}, "remarks": ["Tauc's line is fitted to the cells' mean r²SCAN spectrum of independent electrons, raised by that much, where α is 100,000 to 400,000 cm⁻¹."], "density_g_per_cm3": {"mean": 4.454, "standard_error": 0.022, "cells": 6}, "youngs_modulus_gpa": {"mean": 16.815, "standard_error": 1.001, "cells": 6}, "refractive_index": {"mean": 2.976, "standard_error": 0.037, "cells": 4}, "static_dielectric_constant": {"mean": 10.787, "standard_error": 0.386, "cells": 3}, "tauc_gap_ev": {"mean": 1.174, "standard_error": 0.076, "cells": 4}, "mean_coordination": {"mean": 2.67, "standard_error": 0.007, "cells": 6}, "mean_bond_length_angstrom": {"mean": 2.559, "standard_error": 0.003, "cells": 6}, "formation_energy_ev_per_atom": {"mean": 0.024, "standard_error": 0.003, "cells": 6}, "reuss_lower_bound_on_youngs_modulus_gpa": 14.442, "neighbours": {"Si": {"Si": {"number": 0.516, "median_distance_angstrom": 2.349}, "Te": {"number": 3.484, "median_distance_angstrom": 2.533}}, "Te": {"Si": {"number": 1.565, "median_distance_angstrom": 2.533}, "Te": {"number": 0.507, "median_distance_angstrom": 2.81}}}, "spectrum": {"note": "Near and below the gap it includes the defect states that so fast a quench leaves.", "photon_energy_ev": [0.2, 0.7, 1.2, 1.7, 2.2, 2.7, 3.2, 3.7, 4.2], "epsilon_2": [0.0, 0.027, 0.8, 2.627, 5.056, 7.353, 8.069, 8.008, 8.419]}, "notes_on_the_results": {"remarks": ["Cell 1 gave no response to a field. Its ε∞ was very uneven or far too large, as a level in the gap can make it, and is left out.", "HSE06's highest filled and lowest empty levels at Γ, which may be a defect's, lie 0.80, 1.06, 1.36, 1.29 eV apart in the cells. It puts the six levels on each side of the gap 0.42 eV further apart, on average, than r²SCAN does.", "The cells' own indices are 3.068, 3.001, 2.925, 2.908, and those cells' mean density is 4.436 g/cm³."]}, "run_times": ["melt and quench on a learned NEP in LAMMPS, and an anneal on PET-MAD-S 1.6, 6 runs (100 atoms): 1,077 to 1,405 s each on 4 vCPUs (AMD EPYC).", "r²SCAN+rVV10 relaxation in VASP, 6 runs (100 atoms): 522 to 2,433 s each on 16 vCPUs (AMD EPYC, Intel Xeon).", "r²SCAN response to a field in VASP, 4 runs (100 atoms): 2,387 to 3,857 s each on 16 vCPUs (AMD EPYC).", "r²SCAN+rVV10 force constants in VASP, 4 runs (100 atoms): 604 to 916 s each on 16 vCPUs (AMD EPYC, Intel Xeon).", "r²SCAN+rVV10 elastic constants in VASP, 6 runs (100 atoms): 833 to 2,033 s each on 16 vCPUs (AMD EPYC, Intel Xeon).", "HSE06 levels in VASP, 4 runs (100 atoms): 174 to 282 s each on 16 vCPUs (AMD EPYC, Intel Xeon).", "r²SCAN optical spectrum in VASP, 4 runs (100 atoms): 608 to 841 s each on 16 vCPUs (AMD EPYC)."]}